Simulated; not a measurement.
{"formula": "Rb2Co(SeO4)2·6H2O", "space_group": "P2_1/c", "property": "magnetic ground state among collinear orders", "method": {"name": "r²SCAN+U (U = 2.3 eV on Co)", "program": "dft", "known_error": "On oxides and halides with a U in our tests, it told rightly whether a magnet has a net moment or is an antiferromagnet in 158 of 184, missed measured ordered moments by 0.3 μB on average, and gave an order to 10 of 11 that really have none. Its competing phases and elements may have used any of our builds. Put on one zero, their energies agreed within 0.13 meV per atom in nine of ten, but about one magnetic run in fifty ended in another state."}, "notes": ["The moments are spins alone, and a site's is that within a sphere whose radius is about 0.4 of its atom's shortest bond.", "In our tests on oxides, the gap in r²SCAN with a U missed measured ones by 0.5 eV on average, and was about as often too wide as too narrow."], "caution": "Some of these results are doubtful; see the notes after them.", "structure": {"cell": {"a": 6.372, "b": 12.54, "c": 9.337, "beta": 104.7}, "sites": [["Rb", "4e", 0.3377, 0.1583, 0.6345], ["Co", "2a", 0, 0, 0], ["H", "4e", 0.0105, 0.6852, 0.6472], ["H", "4e", 0.0765, 0.5952, 0.7673], ["H", "4e", 0.092, 0.1239, 0.2447], ["H", "4e", 0.3133, 0.0862, 0.2128], ["H", "4e", 0.3287, 0.6391, 0.5264], ["H", "4e", 0.333, 0.5593, 0.3981], ["Se", "4e", 0.2733, 0.636, 0.0935], ["O", "4e", 0.0195, 0.1108, 0.8311], ["O", "4e", 0.0414, 0.6787, 0.122], ["O", "4e", 0.1644, 0.1095, 0.1659], ["O", "4e", 0.2308, 0.5656, 0.9406], ["O", "4e", 0.2913, 0.5658, 0.4921], ["O", "4e", 0.4017, 0.5599, 0.2326], ["O", "4e", 0.4304, 0.739, 0.0845]], "relaxed_in": "r²SCAN+U (U = 2.3 eV on Co)", "starting_structure": "a measured one from the Crystallography Open Database"}, "values": {"magnetic_order": "ferromagnetic", "kind_of_order_is_decided_in_this_method": false, "net_moment_μB_per_formula_unit": 3.0, "magnetisation_T": 0.097, "site_moments_μB": {"Co": 2.64}}, "ground_state": {"method": "r²SCAN+U", "program": "dft", "energy_above_hull_meV_per_atom": 0}, "notes_on_the_results": {"notes": ["The lowest orders that were compared lie within 1 meV per magnetic atom of each other, so in this method the crystal would order only below about 10 K, if at all, unless other pairs of spins couple more strongly.", "The magnetic order is undecided, since the lowest states are too close to rank with confidence. One of them has opposed spins and no net moment, and the values are for another.", "This is the lowest state found from seven collinear starts. With the full k-points, and relaxed only where that promised a gain, the best other state, in which the share of Co–Co pairs that are opposed is none at 6.37 Å and all at 7.82 Å, lies within 0.1 meV per Co of it.", "The electrons with a U may settle in several states, and this is the lowest that a search found in this cell."]}}